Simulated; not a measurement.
{"formula": "NaFeCr2O8", "space_group": "C2/m", "property": "Bader charges", "method": {"name": "r²SCAN+U (U = 2.5 eV on Fe and 1 eV on Cr), with Bader's analysis of the density", "program": "our DFT code", "known_error": "In our tests on over 100 crystals, our DFT code's and VASP's mean charges of an element differed by 0.01 e in the median, and by about 0.3 e at most, in perchlorates, where our DFT code's match a calculation with all the electrons."}, "notes": ["Sites are numbered by element in the order of the structure's list, and are given only where an element's atoms differ by 0.05 e or more.", "A Bader charge is not an oxidation state: in a salt it's usually smaller, and in an alloy it also counts how the atoms share the space.", "Our own script averages the atoms' charges, and gives any maximum of the density on a bond between two like atoms of a non-metal or metalloid to those atoms.", "The remaining notes are on the crystal's structure and ground state.", "In our tests on oxides, the gap in r²SCAN with a U missed measured ones by 0.5 eV on average, and was about as often too wide as too narrow.", "r²SCAN+U can choose the wrong magnetic order, or give one to a crystal that really has none."], "structure": {"cell": {"a": 8.524, "b": 5.512, "c": 6.829, "beta": 90.19}, "sites": [["Na", "2a", 0, 0, 0], ["Fe", "2c", 0, 0, 0.5], ["Cr", "4i", 0.3609, 0, 0.729], ["O", "4i", 0.2296, 0, 0.5538], ["O", "4i", 0.2781, 0, 0.9368], ["O", "8j", 0.0286, 0.2501, 0.2907]], "relaxed_in": "r²SCAN+U (U = 2.5 eV on Fe and 1 eV on Cr)", "starting_structure": "a calculated one from the Materials Project"}, "values": {"mean_charges_e": {"Na": 0.91, "Fe": 2.03, "Cr": 2.22, "O": -0.92}, "charges_of_unlike_sites_e": {"O1": -0.91, "O2": -0.78, "O3": -1.0}, "mean_basin_volumes_Å3": {"Na": 8.7, "Fe": 7.5, "Cr": 7.3, "O": 16.1}}, "ground_state": {"method": "r²SCAN+U", "program": "our DFT code", "energy_above_hull_meV_per_atom": 0, "magnetic_order": "antiferromagnetic"}, "run_times": {"this_property": ["Our DFT code, r²SCAN+U single point with Bader charges (24 atoms, 120 k-points, spin-polarised): 19 s on 16 vCPUs (AMD EPYC)."]}}